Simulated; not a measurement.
{"formula": "Ti3Co2Ni", "space_group": "P-3m1", "property": "magnetocrystalline anisotropy and orbital moments", "method": {"name": "r²SCAN with spin–orbit coupling, in the projected form, by second variation, summed by tetrahedra", "program": "dft", "known_error": "On 20 ferromagnetic metals in our tests, given their measured structures and orders, it had the measured easy direction for 16 and the anisotropy constant within a factor of two for 10, but another order can reverse its sign. r²SCAN has no unique form for spins that can tilt. On 60 random magnets with small cells, in the DFT code but with smearing, older PAW data and coarser k-meshes, the spin–orbit part in its multicollinear form, which we trust less, differed from the projected form's by a median of 21%, and had the other sign for 6. In the projected form, second variation came within 10% of self-consistent runs for 56 of the 58 of those that had both."}, "notes": ["These values belong to the calculated collinear order, which may well not be the real one, and another order would have others.", "The anisotropy is for 0 K, and includes the dipolar energy. We haven't tested the orbital moments against measurements.", "The remaining notes are on the crystal's structure and ground state.", "r²SCAN puts the magnetic metals Cr, Fe and Co too low in energy beside many of their compounds, so one that has been made can seem unstable, most of all where that element is among its competing phases.", "r²SCAN can give a metal moments that are too large, or that the real one lacks, and can choose the wrong order."], "structure": {"cell": {"a": 4.235, "c": 10.36}, "sites": [["Ti", "2c", 0, 0, 0.2494], ["Ti", "2d", "1/3", "2/3", 0.0833], ["Ti", "2d", "1/3", "2/3", 0.583], ["Co", "1a", 0, 0, 0], ["Co", "1b", 0, 0, 0.5], ["Co", "2d", "1/3", "2/3", 0.8323], ["Ni", "2d", "1/3", "2/3", 0.3319]], "relaxed_in": "r²SCAN", "starting_structure": "a calculated one from the Alexandria database"}, "values": {"anisotropy_constant_MJ_per_m3": -0.046, "anisotropy_energy_meV_per_magnetic_atom": -0.0077, "easy_plane_at_right_angles_to": "c", "direction_is_clear_of_the_k_point_error": true, "spin_magnetisation_T": 0.06, "orbital_moments_μB": {"spins along c": {"Ti1": -0.002, "Ti2": -0.016, "Ti3": -0.005, "Co1": 0.044, "Co2": 0.048, "Co3": 0.046, "Ni": 0.032}, "spins along a": {"Ti1": -0.011, "Ti2": -0.008, "Ti3": -0.006, "Co1": 0.045, "Co2": 0.048, "Co3": 0.046, "Ni": 0.032}}}, "ground_state": {"method": "r²SCAN", "program": "dft", "energy_above_hull_meV_per_atom": 34, "magnetic_order": "ferrimagnetic"}, "notes_on_the_results": {"notes": ["In the calculated order, spins are opposed in all of the Co3–Ni pairs at 2.98 Å and in none of the Co1–Co3 pairs at 3.00 Å. An element's sites are numbered as they come in the structure. The real crystal's pattern can be another.", "Spin–orbit coupling is added to the collinear state by second variation. In r²SCAN the spin moments within atomic spheres are Ti1 −0.43, Ti2 −0.33, Ti3 −0.46, Co1 1.46, Co2 1.47, Co3 1.45, Ni −0.60 μB. The magnetic atoms are taken to be those of Co1, Co2, Co3 and Ni.", "The spins lie in the plane at right angles to c. Along c they cost 0.0077 meV per magnetic atom more, so K = −0.046 MJ/m³, to within about 0.007 from the k-points and how they are summed.", "In meV per magnetic atom, the energy along a less that along c is made of −0.0022 from spin–orbit coupling in second variation with smearing, −0.0022 from removing the smearing and −0.0033 from the dipolar fields between the atoms (without a sample's shape). Half the change in each element's spin–orbit energy is Ti −0.0010, Co +0.0004, Ni −0.0016. That splits what two elements cause together equally between them, and would add up to the first part if second order were exact. The shares leave out what removing the smearing adds, so they are at best a rough guide to which element causes the anisotropy.", "Orbital moments are means over a site's atoms, projected on orthogonalised (Löwdin) atomic orbitals, in second variation, and positive where parallel to the atom's spin.", "The anisotropy field 2|K|/M would be 2.02 T, but no field, magnetic hardness or energy product is given as a value where μ₀M is under 0.2 T.", "The dipolar part is summed over the spin density of the run without spin–orbit coupling. It leaves out each atom's field on itself, taking an atom to be all the points that lie nearest to it.", "In its projected form, r²SCAN sees the spin density only along the direction that is being tested, so a tilt of the spins away from that direction has no exchange field.", "The finest k-mesh has 1,944 points. The directions' energies are summed on it by tetrahedra, which have no smearing but converge more slowly with the k-mesh. The density, the spin and orbital moments and the elements' shares have a Gaussian smearing of 0.1 eV. The PAW data and the cutoff, of 561 eV, are the defaults of the DFT code."]}, "run_times": {"this_property": ["r²SCAN single point (12 atoms, 243 k-points, spin-polarised): 31 s on 4 vCPUs (Intel Xeon).", "NumPy and SciPy, dipolar sum over the spin density: 8 s on 4 vCPUs (Intel Xeon).", "r²SCAN single point with force-theorem magnetic anisotropy, continued from the converged state (12 atoms, 243 k-points, 1,944-point k-mesh for the non-self-consistent bands, spin-polarised): 5.5 min on 4 vCPUs (Intel Xeon).", "Together these used 24 vCPU-minutes."]}}